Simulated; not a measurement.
{"fragment": "CH3CH2CH2CH3", "formula": "C4H10", "face": "C54-TiSi₂(131)", "about": "Part of a network of reactions for the thermal atomic layer deposition of TiSi2 on itself. The slab was cut from the crystal at rev-vdW-DF2's lattice (a = 4.805, b = 8.267, c = 8.541 Å), and is 7.5 Å thick, with its lowest 50% of atoms held and Si and Ti outermost. In rev-vdW-DF2 its surface energy is 10% above that of the lowest face that was tried, (111), at chemical potentials midway between those of the film's equilibria with its two neighbouring solids. In rev-vdW-DF2's tests of this slab with Cl, CO and an adatom, a finer k-mesh than the energies' moved an energy of adsorption by up to 0.01 eV (0.8%), a wider cell (where the site was the same) by 0.008 eV (0.5%), and more held layers by 0.01 eV (0.7%), where the percentages are of those energies' mean size. By rev-vdW-DF2's static energies this ending would take up more Si even at the film's Si-poor limit, so a lone fragment here binds to a face that would probably be partly covered. The film is taken to be this form of the crystal, though it may grow in another, or be amorphous.", "method": "Plane-wave PAW DFT. rev-vdW-DF2 made the structures and vibrations, from starts that learned potentials proposed, and r²SCAN+rVV10, optB88-vdW and RPBE are single points on those structures. optB88-vdW is close kin to rev-vdW-DF2, so their agreement shows little, and RPBE has no dispersion, so it binds large fragments too weakly. A star marks what is adsorbed. Each fragment is alone in its cell on a clean face, where a film that grows is crowded and rough. Energies are electronic, with no zero-point energy unless they say so. The slab is Ti24Si48, with its lowest 36 atoms held, in a cell of 1.11 nm² by 25 Å, with a dipole correction. Its k-mesh is 2×2 shifted for structures and 3×3 shifted for energies, which are extrapolated from a Gaussian smearing of 0.2 eV. Each energy had a search for lower electronic states. rev-vdW-DF2's also tested for a magnet, and the other methods have spin only where it found one. Free molecules and solids were relaxed in rev-vdW-DF2 too, in cells and meshes of their own, and each method has one cutoff for them and the slab. Atoms count as bonded within 1.22 times the sum of their covalent radii plus 0.1 Å, and hollows of different stacking aren't told apart. Wavenumbers are with the slab held still, so by the reduced mass the stretch of a bond to one of its atoms is too low, by up to about half where that atom is much the lighter.", "search": "The learned potential PET-MAD relaxed 112 starts, which were made by docking it at random sites. It then tried 64 changes to the lowest. Another learned potential relaxed 144 more starts. DFT relaxed 5 of the proposed structures.", "known_errors": ["Against 9 binding energies of H, O and small molecules on Ru, Rh and Ir, derived from measurements, the mean absolute error was 0.33 eV (29% of the mean size) in rev-vdW-DF2, 0.49 (43%) in r²SCAN+rVV10, 0.33 (29%) in optB88-vdW and 0.29 (25%) in RPBE. In rev-vdW-DF2, all of them were too strong. RPBE's error is mostly that of NH₃ and two alkanes, which it binds too weakly or not at all. In rev-vdW-DF2, 7 differences between them of over 0.2 eV (0.61 on average) were 25% off, and 100% had the right sign. So rev-vdW-DF2 missed our pass mark (0.2 eV and 25%, with differences under 50% off and 85% right in sign). Trends between faces are barely tested. No measured case had a halogen, a precursor or a large ligand, or was on Mo or a compound.", "A random 75 early fragments were searched again, about three times as hard and from another seed. In rev-vdW-DF2 that found a state over 0.1 eV lower (3% of a mean formation energy) in 6 of them, by at most 0.8 eV. The larger ones among them had had about 50 to 65 starts on PET-MAD, where later ones have 112."], "adsorption_energy_eV": {"reaction": "CH3CH2CH2CH3(g) → CH3CH2CH2CH3*", "rev-vdW-DF2": -0.76, "r²SCAN+rVV10": -0.84, "optB88-vdW": -0.82, "RPBE": 0.15, "range": "0.99 eV, 154% of their mean size (0.08 eV without RPBE)", "signs": "differ, but only by RPBE's"}, "formation_energy_eV": {"reaction": "4 CH4(g) → CH3CH2CH2CH3* + 3 H2(g)", "rev-vdW-DF2": 1.2, "r²SCAN+rVV10": 1.37, "optB88-vdW": 1.14, "RPBE": 2.53, "range": "1.39 eV, 89% of their mean size (0.23 eV without RPBE)", "signs": "agree"}, "desorption": {"about": "Whole, by detailed balance with an ideal gas, assuming that every collision sticks with no barrier, on 15 sites a nm². It may react sooner. The adsorbate's atoms vibrate harmonically on a rigid slab, with imaginary modes and those under 50 cm⁻¹ raised to that, which understates the entropy of what is loosely bound.", "°C": [200, 300, 400], "rev-vdW-DF2_zero_point_change_on_adsorbing_eV": 0.01, "free_energy_of_adsorption_at_10_Pa_eV": {"rev-vdW-DF2": [0.48, 0.73, 0.98], "r²SCAN+rVV10": [0.4, 0.65, 0.9], "optB88-vdW": [0.43, 0.68, 0.93]}, "log10_rate_constant_per_s": {"rev-vdW-DF2": [9.2, 10.4, 11.3], "r²SCAN+rVV10": [8.3, 9.7, 10.7], "optB88-vdW": [8.6, 9.9, 10.9], "range": [0.9, 0.7, 0.6]}, "unbound_at_this_structure_or_too_weakly_bound_for_a_rate_in": ["RPBE"]}, "in_rev-vdW-DF2": {"bonded": "no bond to the slab", "bonds_to_the_slab_Å": "none, and the nearest contact is 2.25 Å", "own_bonds_Å": {"C1–C5": 1.54, "C5–C8": 1.53, "C8–C11": 1.53}, "bader_charge_e": -0.08, "bader_charges_e": {"C1": -0.05, "C5": 0.07, "C8": 0.06, "C11": -0.04}, "work_function_eV": {"clean": 4.38, "with_it": 3.68}, "largest_move_of_a_slab_atom_Å": 0.09, "wavenumbers_cm-1": "58 65 99 108 133 151 170 252 294 324 433 740 781 820 938 951 1002 1065 1125 1158 1248 1285 1303 1318 1332 1341 1401 1410 1430 1435 1470 1487 2763 2785 2839 2851 2922 2930 2964 2968 2991 3000", "poses_and_their_eV_above_it_on_the_structures_mesh": [["no bond to the slab", 0.0], ["no bond to the slab", 0.02], ["C to 1 Ti; H to 1 Ti", 0.03], ["C to 1 Ti; H to 1 Ti (×2)", 0.03], ["C to 1 Ti", 0.07]], "structure_Å": "C1 0.00 0.00 2.65; H2 -0.27 0.96 2.15; H3 1.00 0.11 3.08; H4 0.05 -0.83 1.91; C5 -1.05 -0.31 3.73; H6 -0.69 -1.17 4.32; H7 -1.09 0.55 4.42; C8 -2.47 -0.60 3.22; H9 -3.17 -0.52 4.07; H10 -2.77 0.18 2.49; C11 -2.64 -1.98 2.58; H12 -1.92 -2.09 1.73; H13 -2.41 -2.79 3.29; H14 -3.69 -2.11 2.25"}, "run_times": ["a search for a fragment's poses with the learned potential PET-MAD (86 atoms): 555 s on 16 vCPUs (AMD EPYC).", "relaxations with a learned potential, and not DFT (86 atoms): 38 s on one shared H100.", "rev-vdW-DF2 relaxation of a slab, 6 runs (72 to 86 atoms): 31 to 490 s each on 16 vCPUs (AMD EPYC, Intel Xeon).", "rev-vdW-DF2 single point on a slab, with a search for lower electronic states, 3 runs (72 to 86 atoms): 14 to 344 s each on 16 vCPUs (AMD EPYC).", "r²SCAN+rVV10 single point on a slab, with a search for lower electronic states, 2 runs (72 to 86 atoms): 84 to 104 s each on 16 vCPUs (AMD EPYC).", "optB88-vdW single point on a slab, with a search for lower electronic states, 2 runs (72 to 86 atoms): 31 to 71 s each on 16 vCPUs (AMD EPYC, Intel Xeon).", "RPBE single point on a slab, with a search for lower electronic states, 2 runs (72 to 86 atoms): 38 to 40 s each on 16 vCPUs (AMD EPYC, Intel Xeon).", "rev-vdW-DF2 force constants of an adsorbate by finite differences in the DFT code, 3 runs (86 atoms): 324 to 459 s each on 16 vCPUs (AMD EPYC, Intel Xeon)."]}